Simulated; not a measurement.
{"formula": "Ag2HgSiO4", "space_group": "Fmm2", "property": "surface energy and work function", "of": {"face": "(1 1 1)", "terminations": ["half a plane of Hg, with O at 1.09 Å beneath it as cut", "half a plane of Hg, with O at 0.69 Å beneath it as cut"]}, "method": {"name": "r²SCAN on a slab", "program": "dft", "known_error": "In our r²SCAN tests, work functions were 0.2 eV too low on average and up to 0.7 (37 faces of 16 crystals), and five elements' mean surface energies within 21% of measurement; compounds' are untested."}, "notes": ["The surface stress is rough: in our test on one face of a metal, it went from 0.8 to 1.9 N/m with the mesh and the thickness.", "The cut leaves half of one plane on each side, and a face that ends in a whole plane can have very different values.", "The cut breaks 7.4 Ag–O (2.31 to 2.41 Å) and 7.4 Hg–O (2.13 to 2.38 Å) bonds per nm², for the two new faces together.", "The slab's two sides differ, so its energy and stress are their means, and any pair of numbers is in the order of the terminations.", "The slab is bare and stoichiometric. A learned potential (PET-OMat) chose its cut and starting positions, from which r²SCAN relaxed it, with its middle held. A reconstruction may have been missed, and no other thickness was tried.", "The values leave out spin–orbit coupling.", "The remaining notes are on the crystal's structure and ground state.", "r²SCAN puts Cu's and Ag's filled d levels too high, so such a compound's gap is typically 0.8 to 1.5 eV too narrow, and can close."], "caution": "Some of these results are doubtful; see the notes after them.", "values": {"mean_surface_energy_J_per_m2": 0.58, "work_function_eV": null, "mean_tensile_surface_stress_averaged_over_directions_N_per_m": -1.7, "outer_atoms_move_out_from_slab_middle_A": [{"Hg": -0.89}, {"Hg": -0.51}]}, "structure": {"cell": {"a": 6.554, "b": 6.69, "c": 10.486}, "sites": [["Ag", "8b", 0.25, 0.25, 0], ["Hg", "4a", 0, 0, 0.2172], ["Si", "4a", 0, 0, 0.7628], ["O", "8c", 0, 0.1924, 0.6644], ["O", "8d", 0.2049, 0, 0.8502]], "relaxed_in": "r²SCAN", "starting_structure": "a calculated one from the Alexandria database", "slab": {"atoms": 48, "thickness_A": 12.8, "surface_cell": {"a": 6.22, "b": 9.03, "gamma": 73.1}}}, "ground_state": {"method": "r²SCAN", "program": "dft", "energy_above_hull_meV_per_atom": 81, "magnetic_order": "none"}, "notes_on_the_results": {"notes": ["The crystal has next to no gap, but the slab has one of 0.36 eV, and its Fermi level is taken at the middle of that. So its levels are unreliable, and aren't given as values.", "Relaxing moves Hg atoms by up to 1.2 Å, so the values are of a face that has rearranged, and may no longer end as it was cut.", "Relaxed in a learned potential, the crystal itself gains a little by distorting, which may have lowered this surface energy by up to 0.03 J/m².", "The remaining notes are on the crystal's structure and ground state.", "Spin–orbit coupling takes the ground state's density of states at the Fermi level from 0.00 to 0.03 per eV per atom."]}, "run_times": {"this_property": ["The learned potential PET-OMat, first guess at the structure, which DFT may not use (8 atoms): 12 s on 4 vCPUs (Intel Xeon).", "The learned potential PET-OMat, screening and relaxations of candidate slabs, 3 runs (at most 112 atoms): from 3.2 min (1 face) to 11 min (12 faces) on 16 vCPUs (AMD EPYC), summing to 19 min.", "r²SCAN relaxation in a fixed cell, 2 runs (32 atoms, 36 k-points, cell with vacuum): 3.1 min (7 steps) and 4.2 min (11 steps) on 4 vCPUs (Intel Xeon 6975P-C).", "r²SCAN relaxation in a fixed cell (48 atoms, 24 k-points, cell with vacuum, 9 steps): 1.9 min on 16 vCPUs (AMD EPYC).", "r²SCAN single point, 5 runs: from 55 s (8 atoms, 1,620 k-points) to 4.3 min (32 atoms, 81 k-points, cell with vacuum) on 4 vCPUs, summing to 13 min.", "r²SCAN single point (48 atoms, 54 k-points, cell with vacuum): 1.9 min on 16 vCPUs (Intel Xeon 6975P-C).", "r²SCAN single point with band energies, 3 runs (cell with vacuum): from 53 s (32 atoms, 81 k-points, bands at 20 k-points) to 4.3 min (48 atoms, 54 k-points, bands at 17 k-points) on 16 vCPUs, summing to 7.3 min.", "Together these used 9.4 vCPU-hours.", "These runs were for 3 cuts of its faces together."]}}